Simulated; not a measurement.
{"series": "Mg clusters on monolayer MoTe₂", "what_changes": "the number of atoms", "about": "These values are gathered from the members' own records, and the series may have further members that aren't given here. A pair of members is compared in the methods that have both. The methods disagree on it if two put it in opposite orders, each by more than any stated margin, and it's otherwise too close to tell if one is within that margin. Signs are counted likewise. A percentage is null where the mean size is within the margin. Agreement between methods doesn't show that they're right.", "quantities": [{"quantity": "heaped less flat, for the whole cluster (positive if flat is lower), in eV", "methods_and_checks": ["Slab DFT in our DFT code, on the lowest flat and heaped clusters that a search with learned potentials and DFT found. Each semilocal method relaxed those, and any hybrid's or VASP's values are single points. A positive binding is a gain. One that breaks or much stretches a bond of the slab counts as reacted, and is used only where no other was found, or where most clusters react. A cluster is heaped if an atom sits on top of others, or stands over 1.2 Å above one and clearly further from the slab, so an upright one counts. Any other is called flat, and can be tilted, puckered or even three-dimensional. Either may be a saddle. This method missed our own marks against measurements. In r²SCAN+rVV10, dimers' binding on metals had a median error of 47% (0.09 eV; always guessing the measured median gives 34%), too strong in 6 of 14, with the right sign in 10 of 11 changes over 0.1 eV. Lone atoms' binding, nearly all on metals, had a median error of 26% (0.53 eV; always guessing the measured median gives 15%), too strong in 21 of 26, with the right sign in 48 of 62 changes over 0.1 eV. Whether the flat cluster of six is the lower gave the observed wetting in 50 of 59 pairs, and wrongly said 'wets' in 9 and 'does not wet' in 0, while guessing that metals alone are wetted gets 50. No nitride, silica or passivated face was among these. The search can miss a form's lowest cluster, and the slab, its mesh or a sheet's cell can be too small. A search of twice the effort from another seed, on 25 random pairs whose surface mostly stays intact, ended over 0.1 eV lower for 8 of 129 structures and as much higher for 1 (by at most 1.2 eV, or 11% of that one's binding against free atoms). It found 6 forms that the first hadn't, and missed 3. With a denser mesh (and a metal one layer thicker) or a wider sheet, the binding per atom of 12 clusters of four against free atoms moved by at most 0.09 eV (2%). Heaped less flat moved by at most 0.11 eV (10% of its mean size), but for one case whose new search missed the lowest heap, by 2.0 eV."], "members": [{"member": "2 atoms", "r²SCAN+rVV10": 0.29, "HSE06+D3(BJ)": 0.35}, {"member": "3 atoms", "note": "Its heaped form is an upright chain, and not a compact mound. Its own record lists doubts.", "r²SCAN+rVV10": 1.0, "PBEsol": 1.16, "rev-vdW-DF2": 0.9}, {"member": "4 atoms", "note": "Its own record lists doubts.", "r²SCAN+rVV10": 0.0, "PBEsol": 0.27, "rev-vdW-DF2": 0.27, "HSE06+D3(BJ)": -0.13, "r²SCAN+rVV10 in VASP": 0.01}, {"member": "5 atoms", "r²SCAN+rVV10": 0.31, "PBEsol": 0.41}, {"member": "6 atoms", "note": "Its own record lists doubts.", "r²SCAN+rVV10": 0.0, "PBEsol": 0.09, "rev-vdW-DF2": 0.19, "HSE06+D3(BJ)": 0.13}]}, {"quantity": "binding of the last atom, against a lone adatom, in eV", "methods_and_checks": ["Slab DFT in our DFT code, on the lowest flat and heaped clusters that a search with learned potentials and DFT found. Each semilocal method relaxed those, and any hybrid's or VASP's values are single points. A positive binding is a gain. One that breaks or much stretches a bond of the slab counts as reacted, and is used only where no other was found, or where most clusters react. A cluster is heaped if an atom sits on top of others, or stands over 1.2 Å above one and clearly further from the slab, so an upright one counts. Any other is called flat, and can be tilted, puckered or even three-dimensional. Either may be a saddle. This method missed our own marks against measurements. In r²SCAN+rVV10, dimers' binding on metals had a median error of 47% (0.09 eV; always guessing the measured median gives 34%), too strong in 6 of 14, with the right sign in 10 of 11 changes over 0.1 eV. Lone atoms' binding, nearly all on metals, had a median error of 26% (0.53 eV; always guessing the measured median gives 15%), too strong in 21 of 26, with the right sign in 48 of 62 changes over 0.1 eV. Whether the flat cluster of six is the lower gave the observed wetting in 50 of 59 pairs, and wrongly said 'wets' in 9 and 'does not wet' in 0, while guessing that metals alone are wetted gets 50. No nitride, silica or passivated face was among these. The search can miss a form's lowest cluster, and the slab, its mesh or a sheet's cell can be too small. A search of twice the effort from another seed, on 25 random pairs whose surface mostly stays intact, ended over 0.1 eV lower for 8 of 129 structures and as much higher for 1 (by at most 1.2 eV, or 11% of that one's binding against free atoms). It found 6 forms that the first hadn't, and missed 3. With a denser mesh (and a metal one layer thicker) or a wider sheet, the binding per atom of 12 clusters of four against free atoms moved by at most 0.09 eV (2%). Heaped less flat moved by at most 0.11 eV (10% of its mean size), but for one case whose new search missed the lowest heap, by 2.0 eV."], "members": [{"member": "2 atoms", "r²SCAN+rVV10": 0.39, "PBEsol": 0.38, "rev-vdW-DF2": 0.25}, {"member": "3 atoms", "note": "Its heaped form is an upright chain, and not a compact mound. Its own record lists doubts.", "r²SCAN+rVV10": 0.73, "PBEsol": 0.73, "rev-vdW-DF2": 0.5}, {"member": "4 atoms", "note": "Its own record lists doubts.", "r²SCAN+rVV10": 0.49, "PBEsol": 0.48, "rev-vdW-DF2": 0.33}, {"member": "5 atoms", "r²SCAN+rVV10": 0.75, "PBEsol": 0.72, "rev-vdW-DF2": 0.52}, {"member": "6 atoms", "note": "Its own record lists doubts.", "r²SCAN+rVV10": 0.61, "PBEsol": 0.43, "rev-vdW-DF2": 0.32}]}, {"quantity": "energy per atom over the bulk metal, in eV", "methods_and_checks": ["Slab DFT in our DFT code, on the lowest flat and heaped clusters that a search with learned potentials and DFT found. Each semilocal method relaxed those, and any hybrid's or VASP's values are single points. A positive binding is a gain. One that breaks or much stretches a bond of the slab counts as reacted, and is used only where no other was found, or where most clusters react. A cluster is heaped if an atom sits on top of others, or stands over 1.2 Å above one and clearly further from the slab, so an upright one counts. Any other is called flat, and can be tilted, puckered or even three-dimensional. Either may be a saddle. This method missed our own marks against measurements. In r²SCAN+rVV10, dimers' binding on metals had a median error of 47% (0.09 eV; always guessing the measured median gives 34%), too strong in 6 of 14, with the right sign in 10 of 11 changes over 0.1 eV. Lone atoms' binding, nearly all on metals, had a median error of 26% (0.53 eV; always guessing the measured median gives 15%), too strong in 21 of 26, with the right sign in 48 of 62 changes over 0.1 eV. Whether the flat cluster of six is the lower gave the observed wetting in 50 of 59 pairs, and wrongly said 'wets' in 9 and 'does not wet' in 0, while guessing that metals alone are wetted gets 50. No nitride, silica or passivated face was among these. The search can miss a form's lowest cluster, and the slab, its mesh or a sheet's cell can be too small. A search of twice the effort from another seed, on 25 random pairs whose surface mostly stays intact, ended over 0.1 eV lower for 8 of 129 structures and as much higher for 1 (by at most 1.2 eV, or 11% of that one's binding against free atoms). It found 6 forms that the first hadn't, and missed 3. With a denser mesh (and a metal one layer thicker) or a wider sheet, the binding per atom of 12 clusters of four against free atoms moved by at most 0.09 eV (2%). Heaped less flat moved by at most 0.11 eV (10% of its mean size), but for one case whose new search missed the lowest heap, by 2.0 eV."], "members": [{"member": "2 atoms", "r²SCAN+rVV10": 1.28, "PBEsol": 1.14, "rev-vdW-DF2": 0.95}, {"member": "3 atoms", "note": "Its heaped form is an upright chain, and not a compact mound. Its own record lists doubts.", "r²SCAN+rVV10": 1.1, "PBEsol": 0.96, "rev-vdW-DF2": 0.83}, {"member": "4 atoms", "note": "Its own record lists doubts.", "r²SCAN+rVV10": 1.07, "PBEsol": 0.93, "rev-vdW-DF2": 0.81}, {"member": "5 atoms", "r²SCAN+rVV10": 1.0, "PBEsol": 0.87, "rev-vdW-DF2": 0.76}, {"member": "6 atoms", "note": "Its own record lists doubts.", "r²SCAN+rVV10": 0.98, "PBEsol": 0.87, "rev-vdW-DF2": 0.76}], "agreement": {"margin": 0.04, "all methods": {"on_each_member's_sign": {"agree": 5, "disagree": 0}, "on_each_pair's_order": {"agree": 8, "disagree": 0, "too_close_to_tell": 2}}, "PBEsol against r²SCAN+rVV10": {"on_each_member's_sign": {"agree": 5, "disagree": 0}, "on_each_pair's_order": {"agree": 8, "disagree": 0, "too_close_to_tell": 2}, "mean_difference": -0.132, "mean_absolute_difference_as_percent_of_the_mean_size": 12.2, "mean_absolute_difference_in_changes_between_members_as_percent_of_their_mean_size": 10.0}, "rev-vdW-DF2 against r²SCAN+rVV10": {"on_each_member's_sign": {"agree": 5, "disagree": 0}, "on_each_pair's_order": {"agree": 8, "disagree": 0, "too_close_to_tell": 2}, "mean_difference": -0.264, "mean_absolute_difference_as_percent_of_the_mean_size": 24.3, "mean_absolute_difference_in_changes_between_members_as_percent_of_their_mean_size": 35.7}}}]}